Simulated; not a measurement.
{"material": "amorphous Hf₀.₈Mg₀.₂O₁.₈ on monolayer MoSe₂", "family": "amorphous insulators on monolayer channels", "design": {"channel": "MoSe2", "host": "Hf", "guest": "Mg", "share": 0.2, "nitrogen": 0}, "what": "one periodic stack of amorphous Hf₀.₈Mg₀.₂O₁.₈ and monolayer MoSe₂, with two interfaces", "formula": "Hf36Mg9Mo12H8O85Se24", "method": "A stack is periodic, with one perfect trigonal prismatic sheet of 12 formula units between the two faces of a film of the insulator. The film was melted and quenched alone by the learned potential PET-MAD, with every mass set to 25 u, and four hydrogens on each face, which extra anions balance (two H₂O in an oxide). Restraints kept it within 21 Å, the anions apart, and each hydrogen on an anion near its face. That potential, with D3's dispersion, laid the sheet on the film and set the stack's height. Then r²SCAN+rVV10 relaxed its atoms for up to about eight steps at Γ, and r²SCAN at one other k-point lined up the sheet and the film's middle by the potentials at their atoms. The insulator's edges are medians over 6 cells of the glass alone, which PET-MAD quenched and r²SCAN relaxed. They are from PBE0 with 1/ε∞ of exact exchange, in one snapshot of PET-MAD's zero-point and 300 K vibrations. The sheet is cut from the 2H crystal, as r²SCAN+rVV10 relaxes that. Its edges are the free sheet's in HSE06, each moved as spin–orbit coupling moves r²SCAN's. The code is our DFT code, but for the crystal, the spin–orbit shifts and the glass's ε∞, which are VASP's.", "check_against_measurements": {"summary": "This method failed its check, against 20 barriers for holes by photoemission on MoS₂ and WS₂ of one or more layers. A change of insulator was 1.31 eV off (root mean square), where 0.5 was allowed and predicting no change gives 1.28. The values were 1.0 eV off, and the worst, one each of TiO₂ and ZnO, 2.5 eV. Three changes of channel on silica were 0.95 eV off, against 0.57. Six conduction edges by internal photoemission were from 0.4 eV too low to 1.4 eV too high. These figures are from before hydrogen was tethered to the anions in the melt. The channel's gap, which the barrier for electrons subtracts, is unchecked, as are the density, the permittivity and the bonds.", "properties": {}}, "caveats": ["The barriers rest on the dipoles of the film's faces, which the potential and the assumed amount of hydrogen set, and the standard errors leave that out. The potential feels no long-range field, and nothing keeps a film unpolarised. So a stack's barriers are for the film's middle, between faces whose own can differ by 2 eV. An insulator that is grown on a sheet may meet it quite differently, and its screening of the sheet's gap isn't included.", "A stack has a gap if r²SCAN gives it over 0.3 eV at its one k-point. The others are averaged in, and the mean is unsound if they are the majority.", "By our own rule, a cell is partly crystallised if its cations' strongest Bragg peak is over half a perfect crystal's. Glassy ones have 0.15 to 0.4 of it, and some lie between.", "The hybrid's gaps of these glasses can miss those of real films by about 2 eV either way. Silica's is 9.9 eV against a measured 8.9 (Afanas'ev and Stesmans, 2000).", "The quick quench leaves defects in some films, such as molecules of water, or silicon with under four anions."], "this_stack": {"electron_barrier_ev": 2.325, "hole_barrier_ev": 2.065, "r2scan_gap_at_one_k_point_ev": 1.995}, "mean_of_all_stacks": {"electron_barrier_ev": 2.124, "hole_barrier_ev": 2.266, "percent_with_a_gap": 100.0}, "partly_crystallised": false, "strongest_bragg_peak_of_the_cations": 0.284, "closest_pair_across_without_hydrogen": {"atoms": "Se–O", "angstrom": 3.1}, "hydrogens_on_no_anion": 0, "oxygens_with_two_or_more_hydrogens": 1, "quench_ps": 13.8, "structure_from_learned_potential": {"lattice_angstrom": [[11.46, 0.0, 0.0], [-5.73, 9.924, 0.0], [0.0, 0.0, 24.267]], "sites_fractional": [["Mo", 0.1521, 0.6558, 0.0643], ["Se", 0.8168, 0.319, 0.9986], ["Se", 0.8188, 0.3214, 0.1332], ["Mo", 0.3184, 0.9887, 0.0639], ["Se", 0.9843, 0.6549, 0.9969], ["Se", 0.9858, 0.6558, 0.1327], ["Mo", 0.1503, 0.1534, 0.0629], ["Se", 0.8189, 0.8226, 0.9959], ["Se", 0.8176, 0.8214, 0.1324], ["Mo", 0.3181, 0.4904, 0.0627], ["Se", 0.9837, 0.1546, 0.9959], ["Se", 0.9863, 0.1548, 0.1325], ["Mo", 0.4852, 0.8237, 0.0635], ["Se", 0.1498, 0.4884, 0.9955], ["Se", 0.1533, 0.4895, 0.1323], ["Mo", 0.4862, 0.3213, 0.0633], ["Se", 0.1509, 0.9868, 0.995], ["Se", 0.1517, 0.9889, 0.1319], ["Mo", 0.6522, 0.6557, 0.0637], ["Se", 0.3188, 0.322, 0.995], ["Se", 0.3177, 0.3229, 0.1289], ["Mo", 0.8183, 0.9886, 0.0645], ["Se", 0.4864, 0.657, 0.9951], ["Se", 0.4845, 0.657, 0.1305], ["Mo", 0.6498, 0.1533, 0.0653], ["Se", 0.3175, 0.8219, 0.9956], ["Se", 0.3189, 0.8229, 0.1323], ["Mo", 0.8188, 0.4887, 0.0651], ["Se", 0.4857, 0.1543, 0.9957], ["Se", 0.4837, 0.1556, 0.1326], ["Mo", 0.985, 0.822, 0.0643], ["Se", 0.6538, 0.489, 0.9957], ["Se", 0.651, 0.4882, 0.1321], ["Mo", 0.9861, 0.3214, 0.0649], ["Se", 0.6526, 0.9897, 0.9961], ["Se", 0.6511, 0.9875, 0.1329], ["O", 0.1585, 0.4981, 0.5433], ["Hf", 0.0551, 0.9098, 0.8264], ["Hf", 0.9327, 0.9688, 0.5631], ["O", 0.8988, 0.369, 0.6988], ["O", 0.9972, 0.2837, 0.8692], ["O", 0.0415, 0.5615, 0.7786], ["O", 0.0411, 0.5247, 0.3268], ["O", 0.9923, 0.5923, 0.4408], ["Hf", 0.9135, 0.5782, 0.8274], ["O", 0.5811, 0.5646, 0.3371], ["Hf", 0.1552, 0.9761, 0.4742], ["O", 0.9352, 0.5351, 0.5485], ["O", 0.9287, 0.8581, 0.6276], ["Hf", 0.4962, 0.6548, 0.707], ["O", 0.3795, 0.4601, 0.5473], ["O", 0.3324, 0.1753, 0.4893], ["O", 0.3067, 0.2456, 0.6212], ["O", 0.3196, 0.7315, 0.5054], ["O", 0.7506, 0.4456, 0.7883], ["Hf", 0.7179, 0.0073, 0.3546], ["O", 0.6231, 0.9346, 0.2886], ["Hf", 0.0533, 0.8337, 0.6814], ["Hf", 0.761, 0.0938, 0.5328], ["Hf", 0.6895, 0.5004, 0.3848], ["O", 0.7762, 0.6936, 0.5466], ["Hf", 0.3349, 0.2693, 0.4167], ["O", 0.1755, 0.0376, 0.6843], ["Hf", 0.9091, 0.6956, 0.4825], ["O", 0.135, 0.0477, 0.5531], ["O", 0.5995, 0.9821, 0.5961], ["Hf", 0.1035, 0.4772, 0.724], ["O", 0.3741, 0.2554, 0.7268], ["O", 0.3236, 0.9583, 0.4564], ["Hf", 0.2939, 0.5197, 0.4882], ["Hf", 0.8781, 0.4628, 0.6296], ["O", 0.7273, 0.8016, 0.6986], ["O", 0.2159, 0.8479, 0.7305], ["Hf", 0.1837, 0.2374, 0.6951], ["O", 0.9305, 0.901, 0.4836], ["O", 0.2903, 0.1938, 0.2474], ["O", 0.5419, 0.9586, 0.4959], ["O", 0.8783, 0.6264, 0.6606], ["O", 0.5296, 0.6836, 0.4961], ["O", 0.3222, 0.398, 0.3494], ["Hf", 0.5886, 0.5399, 0.5141], ["O", 0.0863, 0.7623, 0.8636], ["O", 0.643, 0.3199, 0.6716], ["Hf", 0.7548, 0.7855, 0.7799], ["O", 0.733, 0.6726, 0.4377], ["O", 0.2934, 0.6317, 0.7148], ["O", 0.3854, 0.6704, 0.2895], ["O", 0.2849, 0.7972, 0.3623], ["O", 0.7294, 0.2027, 0.3109], ["O", 0.7957, 0.2623, 0.5955], ["O", 0.7075, 0.1103, 0.6913], ["Hf", 0.5987, 0.1437, 0.6303], ["O", 0.8518, 0.7223, 0.8365], ["Hf", 0.7228, 0.8391, 0.4507], ["O", 0.7762, 0.3706, 0.3938], ["O", 0.457, 0.4906, 0.2323], ["O", 0.5165, 0.8526, 0.7074], ["Mg", 0.6318, 0.0068, 0.7628], ["Hf", 0.4285, 0.3608, 0.293], ["O", 0.7259, 0.8985, 0.5319], ["O", 0.7063, 0.2218, 0.4943], ["O", 0.4196, 0.0304, 0.2883], ["O", 0.8599, 0.6324, 0.352], ["O", 0.9846, 0.1156, 0.7169], ["O", 0.2457, 0.0298, 0.8128], ["O", 0.1058, 0.3349, 0.6518], ["O", 0.5968, 0.3585, 0.3149], ["Hf", 0.9484, 0.1495, 0.7949], ["O", 0.5353, 0.1197, 0.769], ["Mg", 0.281, 0.0535, 0.6102], ["Mg", 0.9298, 0.8336, 0.3526], ["O", 0.4714, 0.1364, 0.5679], ["O", 0.0882, 0.8519, 0.3112], ["Hf", 0.7199, 0.2848, 0.7493], ["O", 0.4163, 0.0259, 0.6685], ["Hf", 0.3461, 0.0706, 0.7441], ["Hf", 0.5055, 0.8025, 0.5545], ["Mg", 0.2571, 0.2539, 0.5434], ["Hf", 0.1531, 0.6754, 0.5626], ["O", 0.1297, 0.1018, 0.4184], ["Hf", 0.44, 0.6072, 0.3571], ["Hf", 0.4878, 0.3782, 0.6598], ["O", 0.3478, 0.1791, 0.3451], ["O", 0.8508, 0.0542, 0.61], ["Hf", 0.7362, 0.678, 0.6323], ["Mg", 0.9048, 0.2054, 0.66], ["O", 0.8047, 0.2025, 0.7934], ["Hf", 0.8623, 0.4101, 0.4759], ["O", 0.4822, 0.4576, 0.4416], ["Hf", 0.3299, 0.8116, 0.6782], ["O", 0.008, 0.0467, 0.8431], ["Mg", 0.2576, 0.4886, 0.6126], ["O", 0.3635, 0.462, 0.6753], ["O", 0.7638, 0.9575, 0.7941], ["O", 0.7893, 0.0504, 0.4462], ["O", 0.9112, 0.4596, 0.8872], ["O", 0.5172, 0.2476, 0.4203], ["Hf", 0.0764, 0.7015, 0.3609], ["Hf", 0.4958, 0.1241, 0.4859], ["O", 0.7299, 0.4838, 0.4778], ["O", 0.6112, 0.5554, 0.6944], ["Hf", 0.4005, 0.834, 0.4297], ["Mg", 0.2455, 0.0238, 0.292], ["Hf", 0.9147, 0.3482, 0.3545], ["Mg", 0.6908, 0.9323, 0.6576], ["O", 0.091, 0.7964, 0.5217], ["O", 0.2038, 0.3252, 0.4627], ["O", 0.5785, 0.7259, 0.6172], ["O", 0.9683, 0.8472, 0.7521], ["O", 0.9641, 0.1536, 0.5197], ["O", 0.1302, 0.3362, 0.7626], ["O", 0.1922, 0.8327, 0.6212], ["O", 0.3197, 0.6135, 0.4152], ["Mg", 0.4292, 0.8667, 0.297], ["Hf", 0.001, 0.1746, 0.436], ["O", 0.3384, 0.7122, 0.6071], ["Hf", 0.5311, 0.1661, 0.3445], ["O", 0.8162, 0.9034, 0.3731], ["O", 0.5584, 0.6698, 0.7831], ["O", 0.0792, 0.5636, 0.6404], ["O", 0.9262, 0.1758, 0.3551], ["O", 0.6061, 0.4771, 0.592], ["O", 0.5622, 0.8062, 0.3961], ["O", 0.5517, 0.0257, 0.3892], ["O", 0.0401, 0.8242, 0.4179], ["O", 0.9779, 0.3452, 0.4342], ["H", 0.5466, 0.5668, 0.2294], ["H", 0.2717, 0.2039, 0.2095], ["H", 0.4004, 0.6338, 0.256], ["H", 0.7189, 0.1624, 0.2748], ["H", 0.1749, 0.7731, 0.8612], ["H", 0.0751, 0.3104, 0.892], ["H", 0.8363, 0.4089, 0.9117], ["H", 0.9672, 0.351, 0.8737]]}, "structure_after_r2scan": {"lattice_angstrom": [[11.46, 0.0, 0.0], [-5.73, 9.924, 0.0], [0.0, 0.0, 24.267]], "sites_fractional": [["Mo", 0.1045, 0.6356, 0.0589], ["Se", 0.77, 0.2996, 0.992], ["Se", 0.7718, 0.3016, 0.1276], ["Mo", 0.2716, 0.9693, 0.0585], ["Se", 0.9379, 0.6363, 0.9907], ["Se", 0.9385, 0.6357, 0.1278], ["Mo", 0.1041, 0.1348, 0.0582], ["Se", 0.7717, 0.8026, 0.9905], ["Se", 0.7711, 0.8017, 0.1277], ["Mo", 0.2721, 0.4701, 0.0586], ["Se", 0.9371, 0.1344, 0.9903], ["Se", 0.939, 0.1353, 0.1276], ["Mo", 0.4389, 0.8028, 0.0586], ["Se", 0.1054, 0.4695, 0.9906], ["Se", 0.1056, 0.4694, 0.1275], ["Mo", 0.4391, 0.3021, 0.0583], ["Se", 0.104, 0.968, 0.9898], ["Se", 0.1053, 0.9694, 0.1273], ["Mo", 0.605, 0.6353, 0.0588], ["Se", 0.2718, 0.3025, 0.9899], ["Se", 0.2715, 0.3028, 0.1257], ["Mo", 0.7714, 0.9689, 0.0593], ["Se", 0.4391, 0.6362, 0.99], ["Se", 0.4383, 0.6369, 0.1268], ["Mo", 0.6034, 0.1337, 0.0594], ["Se", 0.2715, 0.8022, 0.9903], ["Se", 0.2719, 0.8027, 0.1272], ["Mo", 0.7723, 0.4694, 0.059], ["Se", 0.4385, 0.135, 0.99], ["Se", 0.4378, 0.1355, 0.1274], ["Mo", 0.9381, 0.8022, 0.0592], ["Se", 0.6063, 0.4694, 0.99], ["Se", 0.6057, 0.4683, 0.1269], ["Mo", 0.9393, 0.3017, 0.0591], ["Se", 0.6054, 0.969, 0.9903], ["Se", 0.6043, 0.9681, 0.128], ["O", 0.1691, 0.5026, 0.5452], ["Hf", 0.0661, 0.9118, 0.8286], ["Hf", 0.9433, 0.9726, 0.5643], ["O", 0.9115, 0.3736, 0.7002], ["O", 0.0221, 0.2968, 0.8686], ["O", 0.0533, 0.5661, 0.7798], ["O", 0.0518, 0.53, 0.3281], ["O", 0.0061, 0.5986, 0.4423], ["Hf", 0.9248, 0.5814, 0.8285], ["O", 0.5929, 0.5679, 0.3363], ["Hf", 0.1683, 0.982, 0.4757], ["O", 0.9477, 0.5411, 0.5501], ["O", 0.9406, 0.8634, 0.6293], ["Hf", 0.5084, 0.6604, 0.7091], ["O", 0.391, 0.4645, 0.5482], ["O", 0.346, 0.1822, 0.4907], ["O", 0.32, 0.2514, 0.6229], ["O", 0.3309, 0.7373, 0.5072], ["O", 0.7628, 0.4503, 0.7893], ["Hf", 0.7307, 0.0138, 0.357], ["O", 0.6352, 0.9418, 0.2909], ["Hf", 0.0649, 0.838, 0.6828], ["Hf", 0.7737, 0.1, 0.5344], ["Hf", 0.6998, 0.5042, 0.3861], ["O", 0.7883, 0.7011, 0.548], ["Hf", 0.3476, 0.2754, 0.4177], ["O", 0.1874, 0.0422, 0.6862], ["Hf", 0.9218, 0.7017, 0.4834], ["O", 0.1468, 0.0527, 0.5547], ["O", 0.6126, 0.9875, 0.5981], ["Hf", 0.1161, 0.482, 0.7253], ["O", 0.3857, 0.2604, 0.7287], ["O", 0.336, 0.964, 0.4578], ["Hf", 0.3044, 0.5246, 0.49], ["Hf", 0.8915, 0.4682, 0.631], ["O", 0.7406, 0.8072, 0.7009], ["O", 0.2278, 0.8517, 0.7318], ["Hf", 0.1972, 0.2446, 0.6974], ["O", 0.9426, 0.906, 0.4847], ["O", 0.3026, 0.1981, 0.2478], ["O", 0.5538, 0.9636, 0.498], ["O", 0.8903, 0.6312, 0.662], ["O", 0.5422, 0.6894, 0.4978], ["O", 0.3372, 0.4038, 0.3509], ["Hf", 0.6021, 0.5466, 0.5154], ["O", 0.0966, 0.7632, 0.8661], ["O", 0.6551, 0.3251, 0.6732], ["Hf", 0.7675, 0.7919, 0.7818], ["O", 0.7439, 0.678, 0.4388], ["O", 0.3057, 0.6369, 0.7165], ["O", 0.3991, 0.675, 0.2924], ["O", 0.2971, 0.8023, 0.3648], ["O", 0.7402, 0.2092, 0.3132], ["O", 0.8081, 0.2677, 0.597], ["O", 0.7201, 0.1165, 0.6934], ["Hf", 0.6105, 0.1486, 0.6318], ["O", 0.864, 0.7264, 0.8382], ["Hf", 0.7362, 0.8452, 0.4525], ["O", 0.7894, 0.3778, 0.3959], ["O", 0.4569, 0.4898, 0.2314], ["O", 0.5289, 0.8584, 0.7087], ["Mg", 0.6415, 0.011, 0.7644], ["Hf", 0.4417, 0.3666, 0.2936], ["O", 0.7382, 0.9044, 0.5336], ["O", 0.7188, 0.2277, 0.4957], ["O", 0.4303, 0.0338, 0.29], ["O", 0.8712, 0.6373, 0.3547], ["O", 0.9969, 0.1222, 0.719], ["O", 0.2566, 0.0308, 0.8144], ["O", 0.1192, 0.3415, 0.6537], ["O", 0.6085, 0.3623, 0.3161], ["Hf", 0.9596, 0.1536, 0.7968], ["O", 0.5466, 0.1254, 0.7706], ["Mg", 0.2929, 0.0583, 0.6121], ["Mg", 0.9417, 0.8387, 0.3537], ["O", 0.485, 0.1411, 0.5692], ["O", 0.1002, 0.8557, 0.3121], ["Hf", 0.7329, 0.2889, 0.7507], ["O", 0.4285, 0.0318, 0.6702], ["Hf", 0.357, 0.0751, 0.7456], ["Hf", 0.5184, 0.8079, 0.5565], ["Mg", 0.2702, 0.2585, 0.5452], ["Hf", 0.1654, 0.6816, 0.5639], ["O", 0.1428, 0.1078, 0.42], ["Hf", 0.4555, 0.6128, 0.3597], ["Hf", 0.501, 0.3837, 0.6618], ["O", 0.36, 0.1849, 0.346], ["O", 0.8642, 0.0599, 0.6117], ["Hf", 0.7486, 0.6833, 0.6339], ["Mg", 0.9175, 0.2111, 0.6614], ["O", 0.8172, 0.2086, 0.796], ["Hf", 0.8747, 0.4158, 0.4774], ["O", 0.4968, 0.4649, 0.4418], ["Hf", 0.3418, 0.8158, 0.6798], ["O", 0.0165, 0.0472, 0.8438], ["Mg", 0.2713, 0.4941, 0.614], ["O", 0.3763, 0.4675, 0.6771], ["O", 0.7742, 0.9634, 0.7954], ["O", 0.8005, 0.0553, 0.4474], ["O", 0.9187, 0.4565, 0.8869], ["O", 0.5295, 0.2535, 0.4214], ["Hf", 0.0883, 0.7068, 0.3625], ["Hf", 0.5088, 0.1298, 0.487], ["O", 0.7428, 0.4907, 0.4795], ["O", 0.6234, 0.5612, 0.6959], ["Hf", 0.4132, 0.8388, 0.4318], ["Mg", 0.2568, 0.0297, 0.2931], ["Hf", 0.9262, 0.3544, 0.356], ["Mg", 0.7045, 0.9388, 0.6599], ["O", 0.103, 0.8019, 0.5231], ["O", 0.2156, 0.3313, 0.4634], ["O", 0.5917, 0.7322, 0.6193], ["O", 0.9811, 0.8499, 0.7538], ["O", 0.975, 0.1568, 0.5205], ["O", 0.1458, 0.3432, 0.764], ["O", 0.2047, 0.8379, 0.6228], ["O", 0.3341, 0.6193, 0.4173], ["Mg", 0.4404, 0.8704, 0.2989], ["Hf", 0.0127, 0.1799, 0.4368], ["O", 0.3507, 0.7166, 0.6088], ["Hf", 0.5416, 0.1699, 0.3459], ["O", 0.8297, 0.9102, 0.3748], ["O", 0.5712, 0.6758, 0.785], ["O", 0.0922, 0.5703, 0.6425], ["O", 0.9386, 0.1819, 0.3564], ["O", 0.6185, 0.4834, 0.5936], ["O", 0.5753, 0.8122, 0.3977], ["O", 0.5634, 0.0319, 0.3919], ["O", 0.0533, 0.8303, 0.4191], ["O", 0.9892, 0.3504, 0.4357], ["H", 0.5448, 0.5674, 0.2258], ["H", 0.277, 0.2111, 0.2115], ["H", 0.4054, 0.6321, 0.2588], ["H", 0.7292, 0.1646, 0.278], ["H", 0.1863, 0.7761, 0.8658], ["H", 0.1146, 0.344, 0.8807], ["H", 0.8348, 0.3869, 0.9023], ["H", 0.9871, 0.3606, 0.8726]]}, "definitions": "The barrier for holes is the channel's valence edge less the insulator's, and that for electrons is the insulator's conduction edge less the channel's. By our own rule, the glass's valence edge passes over one filled level for every 20 anions, which in oxides usually puts it 0.2 to 0.7 eV under the highest, and with nitrogen can put it further. Its conduction edge passes over up to as many empty levels that are spread over fewer than ten atoms.", "run_times": ["r²SCAN and HSE06 on the channel in our DFT code, 2 runs (3 to 12 atoms): 10 to 58 s each on 16 vCPUs (AMD EPYC).", "melt, quench and vibrations of the glass with PET-MAD, 6 runs (98 atoms): 1,162 to 2,651 s each on 4 vCPUs (AMD EPYC, Intel Xeon).", "r²SCAN relaxation of the glass in our DFT code, 6 runs (98 atoms): 187 to 298 s each on 16 vCPUs (AMD EPYC).", "levels of the glass in our DFT code, once with HSE06 and twice with dielectric-dependent PBE0, 6 runs (98 atoms): 358 to 426 s each on 16 vCPUs (AMD EPYC).", "melt and quench of the film with PET-MAD, 16 runs (138 atoms): 1,072 to 2,748 s each on 4 vCPUs (AMD EPYC, Intel Xeon).", "relaxation of the sheet on the film with PET-MAD and D3, 16 runs (174 atoms): 331 to 861 s each on 4 vCPUs (AMD EPYC, Intel Xeon).", "r²SCAN+rVV10 relaxation of the stack in our DFT code, 16 runs (174 atoms): 94 to 286 s each on 16 vCPUs (AMD EPYC, Intel Xeon)."]}